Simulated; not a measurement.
{"formula": "K2TlYF6", "space_group": "R3", "property": "electric field gradients and quadrupole couplings", "method": {"name": "r²SCAN", "program": "dft", "known_error": "In our tests on 74 crystals, 83 quadrupole couplings of various elements lay typically 10% from the measured ones, and within 25% four times in five, though small ones can be far off."}, "notes": ["The gradients are for atoms at rest. Vzz is the tensor's principal value of largest size. A coupling is the size of eQVzz/h, for the isotope's tabulated quadrupole moment Q (Stone, IAEA, INDC(NDS)-0833, 2021). A site's number counts its element's sites in the structure's order.", "Spin–orbit coupling is left out, which can move the gradients at and beside Tl. In our tests it moved some heavy elements' by next to nothing, and Bi's in Bi₂Se₃ by over half.", "We haven't compared a gradient at Tl with measurement, so the known error doesn't cover it.", "The remaining notes are on the crystal's structure and ground state.", "The gap of a halide in r²SCAN is typically 25 to 35% too narrow, by our tests.", "With spin–orbit coupling a gap in r²SCAN is usually too narrow, so it needn't be nearer the real one than the gap without."], "structure": {"cell": {"a": 6.495, "c": 16.553}, "sites": [["K", "3a", 0, 0, 0], ["K", "3a", 0, 0, 0.4904], ["Tl", "3a", 0, 0, 0.2201], ["Y", "3a", 0, 0, 0.707], ["F", "9b", 0.0237, 0.3968, 0.4375], ["F", "9b", 0.0794, 0.6764, 0.2888]], "relaxed_in": "r²SCAN", "starting_structure": "a calculated one from the Alexandria database"}, "values": {"sites": {"K1": {"Vzz_1e21_V_per_m2": 2.11, "asymmetry": 0.0, "Vzz_axis": "along c", "isotope": "39K", "quadrupole_coupling_size_MHz": 3.08, "highest_NQR_line_MHz": 1.54}, "K2": {"Vzz_1e21_V_per_m2": 0.6, "asymmetry": 0.0, "Vzz_axis": "along c", "isotope": "39K", "quadrupole_coupling_size_MHz": 0.871, "highest_NQR_line_MHz": 0.435}, "Tl": {"Vzz_1e21_V_per_m2": 4.31, "asymmetry": 0.0}, "Y": {"Vzz_1e21_V_per_m2": 1.89, "asymmetry": 0.0}, "F1": {"Vzz_1e21_V_per_m2": 1.06, "asymmetry": 0.47}, "F2": {"Vzz_1e21_V_per_m2": 1.65, "asymmetry": 0.32}}}, "ground_state": {"method": "r²SCAN", "program": "dft", "energy_above_hull_meV_per_atom": 62, "magnetic_order": "none"}, "run_times": {"this_property": ["r²SCAN single point with electric field gradients (10 atoms, 6×6×6 k-mesh): 19 s on 4 vCPUs (Intel Xeon)."]}}